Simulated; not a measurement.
{"formula": "Sr2ErPaBi4", "space_group": "P2/m", "property": "refractive index and optical absorption", "method": {"name": "r²SCAN+rVV10 by independent particles, moved to HSE06's gap, without excitons, local fields, phonons or spin–orbit coupling", "program": "our DFT code", "known_error": "We have no test with 4f electrons held in the core, and in our tests on 54 other crystals with direct gaps over 1.2 eV, it missed the refractive index measured below the gap by 3% on average."}, "notes": ["The remaining notes are on the crystal's structure and ground state.", "Few compounds of Pa have been made, so a missing competing phase is likelier than usual.", "Er is calculated as trivalent, with its 4f electrons held in the core, so their moment and levels are left out. Its PAW file is pslibrary's, regenerated with an added f projector that was set by agreement with VASP.", "Without spin–orbit coupling, the gap in r²SCAN+rVV10 of a compound of Pb, Bi or Po can be far wider than the real one, as it is in PbTe and Bi₂Te₃."], "caution": "Some of these results are doubtful; see the notes after them.", "values": {"refractive_index_at_long_wavelengths": 4.14, "electronic_permittivity": 17.1, "refractive_index_at_589_nm": 3.55, "refractive_index_at_589_nm_by_polarisation": {"nearly perpendicular to the bc plane": 3.25, "along b": 3.93, "at 6° from c": 3.47}, "birefringence_at_long_wavelengths": 0.475, "birefringence_at_589_nm": 0.674, "abbe_number": null, "onset_of_direct_absorption_at_1_per_μm_eV": 0.53, "onset_above_band_gap_eV": 0.1, "onset_of_direct_absorption_at_10_per_μm_eV": 1.06, "direct_absorption_at_589_nm_per_μm": 44, "efficiency_of_an_ideal_solar_cell_0.5_μm_thick_by_direct_absorption_percent": 10.3}, "structure": {"cell": {"a": 7.845, "b": 4.59, "c": 8.099, "beta": 109.01}, "sites": [["Sr", "1a", 0, 0, 0], ["Sr", "1e", 0.5, 0.5, 0], ["Er", "1f", 0, 0.5, 0.5], ["Pa", "1g", 0.5, 0, 0.5], ["Bi", "2m", 0.2451, 0, 0.7231], ["Bi", "2n", 0.2616, 0.5, 0.2771]], "relaxed_in": "r²SCAN+rVV10", "starting_structure": "a calculated one from the Alexandria database"}, "ground_state": {"method": "r²SCAN+rVV10", "program": "our DFT code", "energy_above_hull_meV_per_atom": 6, "magnetic_order_without_4f_moments": "none"}, "notes_on_the_results": {"notes": ["Every transition is moved down by 0.03 eV, which makes the least direct gap 0.43 eV, as in HSE06. That is also its band gap.", "The transition across r²SCAN+rVV10's least direct gap, at Γ, is weak: its Kane energy 2|p|²/m is 0.17 eV, as a mean over polarisations. The first transition at that point whose mean Kane energy is 1 eV or more lies 0.72 eV higher.", "Some polarisation reaches 1 per μm at 0.50 eV, and at 0.81 eV all of them do, a spread of 0.31 eV. The first polarisation lies at 54° from a and the last at 3° from c, 57° apart.", "Up to 7 eV, the mean ε₂, smoothed by 0.1 eV, has peaks of 20 at 1.5 eV and 11 at 4.4 eV.", "Light of 589 nm lies above the direct gap, so the index there is the real part of a complex one, which we haven't tested and which can change fast with the wavelength. The mean index doesn't rise from 656 nm to 486, where it is 3.60 and 2.54, so it has no Abbe number.", "Sunlight (AM1.5G) offers 66.8 mA/cm² above the band gap of 0.43 eV, of which a film 500 nm thick on a mirror, with no reflection at its front, absorbs 63.1. With only the radiative loss of a perfect absorber with that gap, a film's efficiency would be 10.3%.", "With Pa and Bi, spin–orbit coupling could lower the edge by anything from almost nothing to about 1.2 eV, and no value from this spectrum is corrected for that. If p, d or f levels of Pa and Bi form a band edge, spin–orbit coupling mixes them, which can brighten a weak or forbidden transition, though not one that parity forbids, and can shrink the spread between polarisations. The 4f electrons of Er are held in the core, so every transition from or to them is missing, and the real crystal can absorb light below these onsets. r²SCAN+rVV10 misplaces the f levels of Pa, so the transitions from or to them are unreliable.", "Spin–orbit coupling, which is left out, may take much of so narrow a gap or invert it, which would make this spectrum's edge false.", "The onsets share the error of HSE06's gap. We have no test on a narrow gap among heavy atoms with 4f electrons in the core, and in our tests on 56 compounds of Tl, Pb or Bi, HSE06 without spin–orbit coupling missed the measured gap by 0.5 eV on average, and was usually too wide.", "The remaining notes are on the crystal's structure and ground state.", "A further run in VASP shows that spin–orbit coupling may open, close or invert a gap in the ground state."]}, "run_times": {"this_property": ["Our DFT code, HSE06 single point with band energies (8 atoms, 54 k-points, bands at 8 k-points): 2.3 min on 16 vCPUs (AMD EPYC).", "Our DFT code, r²SCAN+rVV10 single point with independent-particle optics (8 atoms, 120 k-points, 60-point k-mesh for the optics, 127 bands, k·p interpolation between the k-points): 42 s on 4 vCPUs (AMD EPYC).", "Our DFT code, r²SCAN+rVV10 single point with independent-particle optics (8 atoms, 120 k-points, 1 k-point for the optics, 39 empty bands): 30 s on 4 vCPUs (AMD EPYC).", "Together these used 42 vCPU-minutes."]}}